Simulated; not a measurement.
{"formula": "YGa2Al", "space_group": "P4/mmm", "property": "plasma frequency and Fermi velocity", "method": {"name": "r²SCAN", "program": "The DFT code and BoltzTraP2 26.3.1", "known_error": "In our tests on 28 metals, its plasma frequencies missed the measured ones by 13% in the median and were mostly too high, most of all in the magnets Fe and FeSn, at 1.7 and 2.6 times the measured."}, "notes": ["BoltzTraP2 interpolated the bands from 612 irreducible k-points. The sums over the Fermi surface are at 300 K, without spin–orbit coupling. The plasma frequency is Drude's, unscreened. All electrons are taken to have one mean free path λ, which isn't calculated. Correlations that make electrons heavier are left out."], "structure": {"cell": {"a": 4.276, "c": 4.171}, "sites": [["Y", "1a", 0, 0, 0], ["Ga", "2e", 0, 0.5, 0.5], ["Al", "1c", 0.5, 0.5, 0]], "relaxed_in": "r²SCAN", "starting_structure": "a calculated one from the Alexandria database"}, "values": {"plasma_frequency_eV": 6.47, "rms_fermi_velocity_1e5_m_per_s": 8.79, "resistivity_times_mean_free_path_1e-16_ohm_m2": 11.3, "lowest_plasma_frequency_eV": 6.34, "highest_plasma_frequency_eV": 6.74, "resistivity_times_mean_free_path_along_best_axis_1e-16_ohm_m2": 11.0, "resistivity_times_mean_free_path_along_worst_axis_1e-16_ohm_m2": 11.5}, "ground_state": {"method": "r²SCAN", "program": "dft", "energy_above_hull_meV_per_atom": 84, "magnetic_order": "none"}, "notes_on_the_results": {"notes": ["The plasma frequency is 6.34 eV in the ab plane and 6.74 along c, with a root mean square of 6.47. On their own k-mesh, these sums have 0.40 states per eV and atom at the Fermi level.", "The resistivity times λ is 11.5 × 10⁻¹⁶ Ω m² in the ab plane and 11.0 along c, with a harmonic mean of 11.3."]}, "run_times": {"this_property": ["r²SCAN single point with band energies, 5 runs (4 atoms, 588 k-points): from 7 s (bands at 105 k-points) to 11 s (bands at 612 k-points) on 4 vCPUs (AMD EPYC), summing to 47 s.", "BoltzTraP2, band interpolation and Boltzmann transport, 3 runs (4 atoms, 2 bands): from 8 s (105 irreducible k-points) to 10 s (612 irreducible k-points) on 4 vCPUs (AMD EPYC), summing to 27 s.", "Together these used 4.9 vCPU-minutes."]}}